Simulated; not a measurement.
{"subject": "Diffusion of one Co adatom at a B step (with a triangular microfacet) of Re(0001)", "series": ["Adatoms at a B step (with a triangular microfacet) of Re(0001), in which the adatom changes", "Co adatoms at a B step (with a triangular microfacet) of metals' close-packed faces, in which the substrate's metal changes"], "substrate": "The cell has Re₁₀₈ and one adatom, in 8.25 × 19.58 Å at 90°, and is 25.1 Å high. It was cut from the hcp crystal (a = 2.752 Å in r²SCAN+rVV10, and r²SCAN+rVV10's c/a of 1.618), with close-packed rows along x, and its lowest 54 atoms are held. The slab is the vicinal (1 0 -1 8) face, whose straight steps have no kinks and lie only four or five rows apart. The clean slab was relaxed in each semilocal method, also from one random shake, which found nothing lower by over 0.02 eV. No other reconstruction was tried, whatever the real face does.", "method": {"r²SCAN+rVV10": "Plane-wave PAW in the DFT code, with a cutoff of 510 eV (the middle of a smooth one), 4 × 2 k-points shifted off Γ, Gaussian smearing of 0.15 eV extrapolated to zero, and a dipole correction. Spin is collinear, with a free moment. Each site and saddle is converged to 0.03 eV/Å on DFT's own forces, and each saddle's DFT curvature along its path is negative or nearly zero, unless a doubt says otherwise. Forces had an SCF tolerance of 1e-6 eV an atom, which is looser than the default. Each energy had the default, and the program's search for lower electronic states.", "PBEsol": "Converged in the same way at its own lattice constant (-0.0%), with a cutoff of 420 eV. Its points began at r²SCAN+rVV10's, and it had no search of its own for other sites or paths.", "RPBE": "Converged in the same way at its own lattice constant (+1.2%), with a cutoff of 420 eV. Its points began at r²SCAN+rVV10's, and it had no search of its own for other sites or paths.", "search": "The learned potential PET-OMat-S v1.0.0, corrected to this case's 201 r²SCAN+rVV10 points, proposed the structures. From 17 unlike places it found 11 sites and traced 6 paths between sites, and 4 exchanges with one surface atom, of which DFT followed the lowest if it came within about 0.6 eV of the hops. Every energy here is DFT's, but which sites a saddle joins, and the stability of each point in other directions, rest on that corrected potential. An exchange that DFT didn't follow can still end far below the adatom's lowest site.", "left_out": "The energies have no zero-point or thermal part, and no spin–orbit coupling. The cell is neutral, and the surface has no defects but those named."}, "known_errors": ["Against 5 measured barriers along steps, r²SCAN+rVV10's median error is 35% (0.27 eV), and against 10 measured Ehrlich–Schwoebel barriers it is 0.15 eV (120% of their mean size), with 0.68 eV the worst. PBEsol's are 39% and 136%, and RPBE's 30% and 98%. Always guessing the median measured value would err by 18% and 0.05 eV (44%), so both miss our marks. It was noticed afterwards that one measured descent probably counts from a trap at the step's brink. Counted so, r²SCAN+rVV10's median error falls to 0.10 eV (85%), which still misses. Real steps have kinks, at which descent can be easier. On flat faces, mostly of metals, r²SCAN+rVV10's barriers have a median error of 26% against 87 measurements, which misses our mark of 20%.", "Against 26 measured adsorption energies of metal atoms, nearly all on metals, r²SCAN+rVV10's median error is 26% (0.53 eV; always guessing the measured median gives 15%), and it binds too strongly in 21. That misses our mark of 10%.", "A harder search from other starts, begun on another potential, was made for 7 random cases of this sort (1 slower one had not ended, and may do worse). It changed none of 27 barriers by over 0.03 eV, and 1 more had a value in only one of the searches. Rearranged structures are only met by chance, and it met one over 0.1 eV below the usual search's lowest in none of those cases.", "In 4 random cases at steps, one more layer with a finer k-mesh and more vacuum changed barriers by a mean of 0.02 eV (4% of their mean size) and at most 0.05 eV, and adsorption energies by a mean of 0.01 eV (1% or less of their mean size) and at most 0.01 eV. It changed one case's Ehrlich–Schwoebel barriers by more, from +0.09 to -0.06 eV by a hop, and from -0.07 to -0.16 by exchange. Wider terraces weren't tried. "], "meanings": "An adsorption energy is from the clean slab and the free atom, and is negative where the atom binds. The terrace's hop runs along the step, between the first and second rows behind the edge's own. A barrier for descending counts from the lowest site at the brink, or from the terrace's if the brink has none. An Ehrlich–Schwoebel barrier is the descent's saddle less that of the terrace's hop. In an exchange the adatom takes the place of an atom of the edge, and pushes it out to the step's foot. Exchange on the terrace and along the foot isn't covered, though on some (100) faces it is the terrace's easier move.", "doubts": ["Some of these results are doubtful; see the notes after them."], "energies_eV": {"barrier for hopping on the terrace": {"r²SCAN+rVV10": 0.172, "PBEsol": 0.341, "RPBE": 0.251}, "barrier for hopping along the step's foot": {"r²SCAN+rVV10": 0.361, "PBEsol": 0.405, "RPBE": 0.332}, "barrier for descending by a hop": {"r²SCAN+rVV10": 0.524, "PBEsol": 0.676, "RPBE": 0.489}, "Ehrlich–Schwoebel barrier, by a hop": {"r²SCAN+rVV10": 0.459, "PBEsol": 0.443, "RPBE": 0.323}, "energy at the step's foot, from the terrace": {"r²SCAN+rVV10": -0.563, "PBEsol": -0.531, "RPBE": -0.386}, "adsorption energy at the step's foot": {"r²SCAN+rVV10": -4.684, "PBEsol": -5.504, "RPBE": -4.117}}, "agreement_between_methods": ["The barrier for hopping along the step's foot spans 0.073 eV among these 3 methods, or 20% of their mean size.", "The adsorption energy at the step's foot spans 1.387 eV among these 3 methods, or 29% of their mean size.", "They agree on the sign of each energy that more than one of them gives."], "rates_per_second": {"about": "At 25, 100, 250 and 400 °C, for crossing one copy of that saddle from the site that its barrier counts from, by transition-state theory with no tunnelling or recrossing. Every method takes r²SCAN+rVV10's prefactors, which treat the adatom alone, on a held slab, as a quantum harmonic oscillator. The prefactors haven't been checked against measurements, and an error of 0.1 eV in a barrier changes a rate 49-fold at 25 °C and 5.6-fold at 400 °C.", "hopping on the terrace": {"prefactor": "2.6e12, 2.6e12, 2.6e12, 2.6e12 (from vibrations of 3.4, 3.4 and 6.1 THz at the site, and 4.4 and 6.2 THz across the saddle)", "note": "The barrier is under 3 kT from 400 °C in r²SCAN+rVV10. The motion is then no longer by separate hops, and the rate is only a scale.", "r²SCAN+rVV10": "3.2e9, 1.2e10, 5.7e10, 1.3e11", "PBEsol": "4.5e6, 6.4e7, 1.3e9, 7.2e9", "RPBE": "1.5e8, 1.1e9, 9.9e9, 3.4e10", "fastest_over_slowest": "7.2e2, 1.9e2, 42, 18"}, "hopping along the step's foot": {"prefactor": "1.7e12, 1.7e12, 1.7e12, 1.7e12 (from vibrations of 2.2, 4.2 and 6.1 THz at the site, and 5.4 and 6.0 THz across the saddle)", "r²SCAN+rVV10": "1.4e6, 2.3e7, 5.7e8, 3.4e9", "PBEsol": "2.5e5, 5.8e6, 2.2e8, 1.6e9", "RPBE": "4.2e6, 5.7e7, 1.1e9, 5.6e9", "fastest_over_slowest": "17, 9.7, 5, 3.5"}, "descending by a hop": {"prefactor": "2.8e12, 2.8e12, 2.8e12, 2.8e12 (from vibrations of 3.0, 3.7 and 5.8 THz at the site, and 3.7 and 6.1 THz across the saddle)", "r²SCAN+rVV10": "3.8e3, 2.3e5, 2.5e7, 3.3e8", "PBEsol": "1.0e1, 2.0e3, 8.5e5, 2.4e7", "RPBE": "1.5e4, 6.9e5, 5.4e7, 6.0e8", "fastest_over_slowest": "1.4e3, 3.4e2, 63, 25"}}, "sites_and_saddles_in_r²SCAN+rVV10": {"terrace site": {"nearest_neighbours_A": "1 Re at 2.42, 2 Re at 2.47", "distance_beyond_the_edge's_row_A": -3.83, "height_over_the_edge's_row_A": 1.93, "most_displaced_atom_of_the_slab": "Re, by 0.09 Å", "adatom's_Bader_charge_e": 0.05, "adatom's_Hirshfeld_moment_muB": 2.03, "cell's_moment_muB": 1.99, "change_in_the_work_function_eV": -0.28, "atoms_around_the_adatom_A": "Co 0.00 0.00 0.00; Re 0.00 1.97 -1.40; Re 1.42 -0.40 -1.98; Re -1.42 -0.40 -1.98; Re 2.75 1.92 -1.47; Re -2.75 1.92 -1.47; Re 0.00 -2.68 -2.54; Re 0.00 0.87 -3.82"}, "saddle on the terrace": {"energy_over_the_terrace_site_eV": 0.172, "nearest_neighbours_A": "1 Re at 2.38, 1 Re at 2.41", "distance_beyond_the_edge's_row_A": -3.45, "height_over_the_edge's_row_A": 1.98, "most_displaced_atom_of_the_slab": "Re, by 0.10 Å", "adatom's_Bader_charge_e": 0.09, "adatom's_Hirshfeld_moment_muB": 2.12, "cell's_moment_muB": 2.27, "change_in_the_work_function_eV": -0.28, "adatom's_rough_share_of_the_motion_along_the_path": 0.95, "atoms_around_the_adatom_A": "Co 0.00 0.00 0.00; Re 0.76 1.62 -1.56; Re -0.70 -0.79 -2.16; Re -2.00 1.53 -1.53; Re 2.06 -0.72 -2.11; Re -0.66 3.83 -1.15; Re 0.71 0.52 -3.98; Re -3.43 -0.72 -2.16; Re 0.71 -3.05 -2.69; Re 3.49 1.56 -1.61"}, "site at the brink": {"energy_over_the_terrace_site_eV": 0.106, "nearest_neighbours_A": "1 Re at 2.42, 1 Re at 2.45, 1 Re at 2.47", "distance_beyond_the_edge's_row_A": -1.52, "height_over_the_edge's_row_A": 1.94, "most_displaced_atom_of_the_slab": "Re, by 0.08 Å", "adatom's_Bader_charge_e": 0.04, "adatom's_Hirshfeld_moment_muB": 2.06, "cell's_moment_muB": 2.33, "change_in_the_work_function_eV": -0.22, "atoms_around_the_adatom_A": "Co 0.00 0.00 0.00; Re 1.40 -0.36 -1.95; Re -1.44 -0.36 -1.95; Re -0.03 1.95 -1.53; Re -0.02 -2.62 -2.55; Re 2.73 1.91 -1.54; Re -2.78 1.91 -1.54; Re -0.02 0.97 -3.82"}, "saddle of the descent by a hop": {"energy_over_the_terrace_site_eV": 0.63, "nearest_neighbours_A": "2 Re at 2.38", "distance_beyond_the_edge's_row_A": 0.82, "height_over_the_edge's_row_A": 1.79, "most_displaced_atom_of_the_slab": "Re, by 0.07 Å", "adatom's_Bader_charge_e": 0.01, "adatom's_Hirshfeld_moment_muB": 1.92, "cell's_moment_muB": 1.39, "change_in_the_work_function_eV": -0.23, "adatom's_rough_share_of_the_motion_along_the_path": 0.99, "atoms_around_the_adatom_A": "Co 0.00 0.00 0.00; Re -1.41 -0.41 -1.87; Re 1.41 -0.41 -1.87; Re 0.00 -2.63 -2.39; Re 0.00 1.00 -3.63; Re -2.75 -2.64 -2.40; Re 2.75 -2.64 -2.40"}, "site at the step's foot": {"energy_over_the_terrace_site_eV": -0.563, "nearest_neighbours_A": "1 Re at 2.44, 1 Re at 2.57, 1 Re at 2.64, 1 Re at 2.69, 1 Re at 2.74", "distance_beyond_the_edge's_row_A": 2.36, "height_over_the_edge's_row_A": -0.13, "most_displaced_atom_of_the_slab": "Re, by 0.14 Å", "adatom's_Bader_charge_e": 0.08, "adatom's_Hirshfeld_moment_muB": 1.95, "cell's_moment_muB": 1.78, "change_in_the_work_function_eV": -0.07, "atoms_around_the_adatom_A": "Co 0.00 0.00 0.00; Re -0.13 -0.95 -2.24; Re 1.27 1.42 -1.72; Re 1.28 -2.28 -0.40; Re -1.51 1.41 -1.72; Re -1.51 -2.25 -0.41; Re 2.63 -0.93 -2.09; Re -2.88 -0.93 -2.11; Re -0.12 3.72 -1.25; Re -0.12 1.10 -3.97"}, "saddle along the step's foot": {"energy_over_the_terrace_site_eV": -0.203, "nearest_neighbours_A": "1 Re at 2.38, 1 Re at 2.44, 2 Re at 2.69", "distance_beyond_the_edge's_row_A": 2.26, "height_over_the_edge's_row_A": -0.03, "most_displaced_atom_of_the_slab": "Re, by 0.13 Å", "adatom's_Bader_charge_e": 0.14, "adatom's_Hirshfeld_moment_muB": 1.95, "cell's_moment_muB": 1.86, "change_in_the_work_function_eV": -0.08, "adatom's_rough_share_of_the_motion_along_the_path": 0.94, "atoms_around_the_adatom_A": "Co 0.00 0.00 0.00; Re 0.00 -2.34 -0.46; Re 0.00 1.58 -1.85; Re 1.38 -0.81 -2.16; Re -1.38 -0.81 -2.16; Re -2.76 -2.19 -0.46; Re 2.76 -2.19 -0.46; Re 2.75 1.54 -1.85; Re -2.75 1.54 -1.85"}}, "clean_surface": {"work_function_eV": {"r²SCAN+rVV10": 4.77, "PBEsol": 4.76, "RPBE": 4.51}}, "free_atom": {"moment_muB": {"r²SCAN+rVV10": 3.0, "PBEsol": 3.0, "RPBE": 3.0}}, "notes_on_the_results": {"doubts": ["The search in r²SCAN+rVV10 ended with a site or path that DFT hadn't converged and that might change a barrier."]}, "run_times": ["r²SCAN+rVV10 relaxation of a bulk metal in the DFT code (2 atoms): 15 s on 8 vCPUs (AMD EPYC).", "r²SCAN+rVV10 relaxation of a clean slab (108 atoms): 2,513 s on 16 vCPUs (AMD EPYC 9755).", "search for sites and paths on the learned potential PET-OMat-S v1.0.0 (109 atoms): 252 s on 8 vCPUs (AMD EPYC).", "r²SCAN+rVV10 single points that steer the search in the DFT code, 11 runs (109 atoms): 21 to 45 s each on one H100.", "search for sites and paths on the learned potential PET-OMat-S v1.0.0, corrected to the DFT points so far, 9 runs (109 atoms): 306 to 2,096 s each on 8 vCPUs (AMD EPYC, Intel Xeon).", "search for sites and paths on the learned potential PET-OMat-S v1.0.0, corrected to the DFT points so far, 3 runs (109 atoms): 372 to 2,810 s each on 16 vCPUs (AMD EPYC, Intel Xeon).", "r²SCAN+rVV10 points that settle a minimum, and its search for lower states, in the DFT code, 10 runs (109 atoms): 69 to 364 s each on one H100.", "r²SCAN+rVV10 points that settle a saddle, and its search for lower states, in the DFT code, 14 runs (109 atoms): 73 to 666 s each on one H100.", "r²SCAN+rVV10 single point of a clean slab, with the search for lower states, in the DFT code (108 atoms): 49 s on one H100.", "r²SCAN+rVV10 states of a free atom in the DFT code (1 atoms): 152 s on 8 vCPUs (AMD EPYC).", "r²SCAN+rVV10 single points for the adatom's vibrations in the DFT code, 6 runs (109 atoms): 67 to 106 s each on one H100.", "PBEsol relaxation of a bulk metal in the DFT code (2 atoms): 9 s on 8 vCPUs (AMD EPYC).", "PBEsol relaxation of a clean slab, 2 runs (108 atoms): 116 to 790 s each on 16 vCPUs (AMD EPYC, AMD EPYC 9755).", "PBEsol single point of a clean slab, with the search for lower states, in the DFT code (108 atoms): 512 s on 16 vCPUs (AMD EPYC).", "PBEsol states of a free atom in the DFT code (1 atoms): 26 s on 8 vCPUs (AMD EPYC).", "PBEsol points that settle a minimum, and its search for lower states, in the DFT code, 3 runs (109 atoms): 41 to 52 s each on one H100.", "PBEsol points that settle a saddle, and its search for lower states, in the DFT code, 3 runs (109 atoms): 51 to 234 s each on one H100.", "RPBE relaxation of a bulk metal in the DFT code (2 atoms): 8 s on 8 vCPUs (AMD EPYC).", "RPBE relaxation of a clean slab, 2 runs (108 atoms): 121 to 845 s each on 16 vCPUs (AMD EPYC, AMD EPYC 9755).", "RPBE single point of a clean slab, with the search for lower states, in the DFT code (108 atoms): 647 s on 16 vCPUs (AMD EPYC).", "RPBE states of a free atom in the DFT code (1 atoms): 30 s on 8 vCPUs (AMD EPYC).", "RPBE points that settle a minimum, and its search for lower states, in the DFT code, 3 runs (109 atoms): 38 to 55 s each on one H100.", "RPBE points that settle a saddle, and its search for lower states, in the DFT code, 3 runs (109 atoms): 51 to 248 s each on one H100."]}